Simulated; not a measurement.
{"formula": "SbO2", "space_group": "Pna2_1", "property": "the formation energy and the cohesive energy", "method": {"name": "the RPA on formation and cohesion, starting from the crystal as relaxed in r²SCAN", "program": "VASP 6.6.1", "as_run": ["VASP calculated the energy by the RPA, with exact exchange, on r²SCAN's orbitals, for the structure that r²SCAN relaxed, and moved no atom."], "by_quantity": ["formation energy, cohesive energy: RPA"], "in_general": "Exact exchange plus correlation in the random-phase approximation (RPA), on r²SCAN's orbitals, for the relaxed crystal, its elements and most free atoms, without vibrations. It takes metals and magnets. In our tests it missed 41 measured formation enthalpies by 0.05 eV per atom on average, and r²SCAN by 0.07. Twelve light insulators' cohesive energies were 0.1 to 0.4 eV per atom below the measurements in Goldzak et al. (2022). VASP gives the exchange and correlation energies. In a second check, our DFT code repeats them for the crystal and most elements, but no free atom. Our own scripts combine and extrapolate runs with several cutoffs, k-meshes, boxes and frozen cores.", "caveats": ["In our tests the RPA bound most nonmagnetic oxides and fluorides too weakly, usually by under 0.1 eV per atom, and at worst by about 0.2.", "The error is judged from the changes with the k-mesh and from tests against a second program. The cohesive energy's error also has an allowance for the free atoms, which is largest, and partly a guess, for an open d shell. Both errors leave out the RPA's own error.", "The RPA's orbitals, r²SCAN's and not PBEsol's, were chosen here partly because they matched measured energies and volumes slightly better, in tests that may have included this crystal.", "This is the usual orthorhombic Sb₂O₄. An early report has it as cubic."]}, "notes": ["VASP calculated the energy by the RPA, with exact exchange, on r²SCAN's orbitals, for the structure that r²SCAN relaxed, and moved no atom.", "The exact exchange has a correction for the frozen outer core of Sb, from separate runs with and without those shells in the valence.", "The error is judged from the changes with the k-mesh and from tests against a second program. The cohesive energy's error also has an allowance for the free atoms, which is largest, and partly a guess, for an open d shell. Both errors leave out the RPA's own error. Between two forms of one formula the elements cancel, which usually leaves an error of 0.01 to 0.025 eV per atom. The calculations went as far as 18 k-points for SbO₂, with reduced cutoffs on the finest mesh."], "structure": {"cell": {"a": 5.458, "b": 4.839, "c": 11.852}, "sites": [["Sb", "4a", 0.0228, 0.0378, 0], ["Sb", "4a", 0.1303, 0.5011, 0.2485], ["O", "4a", 0.0772, 0.8011, 0.8051], ["O", "4a", 0.1502, 0.6658, 0.4064], ["O", "4a", 0.1537, 0.2976, 0.6925], ["O", "4a", 0.1811, 0.34, 0.0942]], "relaxed_in": "r²SCAN", "starting_structure": "a measured one from the Crystallography Open Database"}, "values": {"formation_energy_by_the_RPA_in_eV_per_atom": -1.51, "cohesive_energy_by_the_RPA_in_eV_per_atom": 4.06}, "notes_on_the_results": {"notes": ["Formation energy by the RPA: −1.51 ± 0.03 eV per atom, from rhombohedral Sb (space group R-3m) and O₂ molecules, whose energies were found beforehand. Solid Sb is as r²SCAN+rVV10 relaxed it.", "r²SCAN itself gives a formation energy of −1.496 eV per atom. In our tests the RPA bound most nonmagnetic oxides and fluorides too weakly, usually by under 0.1 eV per atom, and at worst by about 0.2.", "Cohesive energy by the RPA: 4.06 ± 0.05 eV per atom, from free atoms, without zero-point motion. For comparison, it gives 2.73 for rhombohedral Sb and 2.46 for O₂ molecules, in eV per atom.", "r²SCAN itself gives a cohesive energy of 4.24 eV per atom. On the same structure as the RPA, exact exchange alone gives 1.6 eV per atom."], "on_the_method": {"uncertainty_of_the_calculation": {"formation energy": "0.03 eV per atom", "cohesive energy": "0.05 eV per atom"}}}, "run_times": {"this_calculation": ["Choice of k-meshes: 2 s on 4 vCPUs (Intel Xeon).", "VASP, r²SCAN ground state, 4 runs (24 atoms): from 96 s (6 k-points) to 24 min (432 k-points) on 16 vCPUs, summing to 32 min.", "VASP, RPA@r²SCAN total energy with its ground state (24 atoms, 4 k-points, 540 eV cutoff, all bands, 360 eV response cutoff): 11 h on 32 vCPUs (Intel Xeon).", "VASP, EXX@r²SCAN energy with its ground state, 2 runs (24 atoms, 8 k-points): 5.0 to 8.0 min each on 16 vCPUs (AMD EPYC).", "VASP, RPA@r²SCAN total energy at reduced cutoffs with its ground state, 3 runs (24 atoms, 400 eV cutoff, bands to 220 eV, 150 eV response cutoff): from 12 min (4 k-points) to 2.0 h (18 k-points) on 32 vCPUs, summing to 2.5 h.", "Together these used 433 vCPU-hours."]}}